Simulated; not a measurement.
{"material": "amorphous Mg₀.₈Ga₀.₂O₁.₁ on Si", "family": "amorphous insulators on silicon, germanium and other cubic channels", "design": {"channel": "Si", "host": "Mg", "guest": "Ga", "share": 0.2, "nitrogen": 0}, "what": "one periodic stack of amorphous Mg₀.₈Ga₀.₂O₁.₁ and Si(001), with two interfaces", "formula": "Ga14Mg56O93Si88", "method": "A stack is periodic, with two abrupt interfaces on Si(001), and has no native oxide, interlayer, hydrogen or fixed charge. The insulator has just enough extra anions to take the electrons of the faces' cut bonds. The insulator was melted and quenched between the faces by the learned potential PET-MAD, with every mass set to 25 u, under restraints that keep the channel whole, its back bonds free of anions, the anions apart and the film unpolarised. Then r²SCAN relaxed it for up to about eight steps at one k-point, with the channel's inner planes held, and lined up the two sides by the potentials at their atoms. The insulator's edges are medians over 6 cells of the glass alone, which PET-MAD quenched and r²SCAN relaxed. They are from PBE0 with 1/ε∞ of exact exchange, in one snapshot of PET-MAD's zero-point and 300 K vibrations. The channel's edges are HSE06's at r²SCAN's lattice, with the valence edge raised as spin–orbit coupling raises r²SCAN's. The code is our DFT code, but for the channel's lattice and spin–orbit shift and the glass's ε∞, which are VASP's.", "check_against_measurements": {"summary": "This method failed its check, against internal photoemission from one group on 12 channels and photoemission from seven groups on silicon. Between channels, a change in the insulator's conduction edge over the channel's valence edge was 0.68 eV off (root mean square), where 0.5 was allowed and predicting no change gives 0.70. A change of insulator was 0.69 eV off for electrons, against 0.64, and 0.87 for holes, against 0.92. Without silica, both were about twice as far off as predicting no change. Against internal photoemission, the conduction edges of insulators other than silica lay 0.5 eV too low on silicon, on average, and 0.5 eV too high on germanium. Barriers for holes were 0.7 eV too high on average, and Al₂O₃'s and HfO₂'s on silicon 0.9 to 2.3 eV too high. Nine of the alloy channels weren't compared, SiGe among them. The channel's gap, which the barrier for electrons subtracts, is unchecked, as are the density, the permittivity and the bonds.", "properties": {}}, "caveats": ["The potential feels no long-range field, and it sets where the ions near the interface end up, and so the interface's dipole. Melting eight pairs again in r²SCAN moved their mean barriers by up to 0.7 eV, and the standard errors leave that out.", "A stack has a gap if r²SCAN gives it over 0.3 eV at its one k-point. The others are averaged in, and the mean is unsound if they are the majority.", "By our own rule, a cell is partly crystallised if its cations' strongest Bragg peak is over half a perfect crystal's. Glassy ones have 0.15 to 0.4 of it, and some lie between.", "The hybrid's gaps of these glasses can miss those of real films by about 2 eV either way. Silica's is 9.9 eV against a measured 8.9 (Afanas'ev and Stesmans, 2000)."], "against_photoemission": "This very pair wasn't compared. In the check's MgO on Si, the insulator's conduction edge over the channel's valence edge is 0.80 eV below one group's measured value, and the barrier for holes is 0.31 eV above what follows from that group's gap of the insulator. This design may miss by another amount.", "this_stack": {"electron_barrier_ev": 0.423, "hole_barrier_ev": 3.797, "r2scan_gap_at_one_k_point_ev": 1.109}, "mean_of_all_stacks": {"electron_barrier_ev": 0.791, "hole_barrier_ev": 3.429, "percent_with_a_gap": 90.0}, "partly_crystallised": false, "strongest_bragg_peak_of_the_cations": 0.222, "mean_atom_of_the_channel_faces": {"bonds_to_insulator_anions": 2.0, "bonds_to_insulator_cations": 0.25, "bonds_along_the_face": 0.0, "share_with_under_four_bonds": 0.0}, "largest_force_left_ev_angstrom": 0.04, "quench_ps": 14.4, "structure_from_learned_potential": {"lattice_angstrom": [[10.88, 0.0, 0.0], [0.0, 10.88, 0.0], [0.0, 0.0, 31.894]], "sites_fractional": [["Si", 0.0247, 0.0113, 0.4263], ["Si", 0.226, 0.2252, 0.4327], ["Si", 0.9695, 0.4887, 0.4289], ["Si", 0.2655, 0.7687, 0.4287], ["Si", 0.4783, 0.9722, 0.425], ["Si", 0.766, 0.2729, 0.4377], ["Si", 0.5149, 0.5248, 0.4212], ["Si", 0.7391, 0.7299, 0.4252], ["Si", 0.1211, 0.3744, 0.3897], ["Si", 0.3705, 0.1242, 0.3866], ["Si", 0.1307, 0.8758, 0.3823], ["Si", 0.3673, 0.6288, 0.3827], ["Si", 0.6288, 0.3707, 0.3869], ["Si", 0.8718, 0.1277, 0.3905], ["Si", 0.6274, 0.8735, 0.3839], ["Si", 0.8718, 0.6205, 0.381], ["Si", 0.9975, 0.2498, 0.3442], ["Si", 0.2522, 0.0024, 0.3404], ["Si", 0.0013, 0.7495, 0.3413], ["Si", 0.2443, 0.4959, 0.343], ["Si", 0.4996, 0.2483, 0.3436], ["Si", 0.752, 0.0041, 0.3434], ["Si", 0.4996, 0.7504, 0.3408], ["Si", 0.7461, 0.4951, 0.3403], ["Si", 0.125, 0.125, 0.2985], ["Si", 0.375, 0.375, 0.2985], ["Si", 0.125, 0.625, 0.2985], ["Si", 0.375, 0.875, 0.2985], ["Si", 0.625, 0.125, 0.2985], ["Si", 0.875, 0.375, 0.2985], ["Si", 0.625, 0.625, 0.2985], ["Si", 0.875, 0.875, 0.2985], ["Si", 0.0, 0.0, 0.2558], ["Si", 0.25, 0.25, 0.2558], ["Si", 0.0, 0.5, 0.2558], ["Si", 0.25, 0.75, 0.2558], ["Si", 0.5, 0.0, 0.2558], ["Si", 0.75, 0.25, 0.2558], ["Si", 0.5, 0.5, 0.2558], ["Si", 0.75, 0.75, 0.2558], ["Si", 0.125, 0.375, 0.2132], ["Si", 0.375, 0.125, 0.2132], ["Si", 0.125, 0.875, 0.2132], ["Si", 0.375, 0.625, 0.2132], ["Si", 0.625, 0.375, 0.2132], ["Si", 0.875, 0.125, 0.2132], ["Si", 0.625, 0.875, 0.2132], ["Si", 0.875, 0.625, 0.2132], ["Si", 0.0, 0.25, 0.1706], ["Si", 0.25, 0.0, 0.1706], ["Si", 0.0, 0.75, 0.1706], ["Si", 0.25, 0.5, 0.1706], ["Si", 0.5, 0.25, 0.1706], ["Si", 0.75, 0.0, 0.1706], ["Si", 0.5, 0.75, 0.1706], ["Si", 0.75, 0.5, 0.1706], ["Si", 0.125, 0.125, 0.1279], ["Si", 0.375, 0.375, 0.1279], ["Si", 0.125, 0.625, 0.1279], ["Si", 0.375, 0.875, 0.1279], ["Si", 0.625, 0.125, 0.1279], ["Si", 0.875, 0.375, 0.1279], ["Si", 0.625, 0.625, 0.1279], ["Si", 0.875, 0.875, 0.1279], ["Si", 0.0019, 0.0027, 0.0838], ["Si", 0.2575, 0.2439, 0.0867], ["Si", 0.007, 0.4927, 0.0835], ["Si", 0.2522, 0.7475, 0.0835], ["Si", 0.5048, 0.9953, 0.0837], ["Si", 0.7493, 0.2515, 0.0859], ["Si", 0.5009, 0.5016, 0.0856], ["Si", 0.7543, 0.7415, 0.0821], ["Si", 0.1419, 0.366, 0.0427], ["Si", 0.3807, 0.1248, 0.0421], ["Si", 0.1306, 0.8769, 0.0403], ["Si", 0.3826, 0.6224, 0.0401], ["Si", 0.626, 0.3772, 0.0442], ["Si", 0.8776, 0.1384, 0.0421], ["Si", 0.6259, 0.8673, 0.0384], ["Si", 0.8784, 0.605, 0.0381], ["Si", 0.0317, 0.2346, 0.9976], ["Si", 0.2775, 0.9887, 0.996], ["Si", 0.9865, 0.7583, 0.0015], ["Si", 0.2885, 0.4691, 0.9993], ["Si", 0.4951, 0.264, 0.0013], ["Si", 0.7757, 0.9844, 0.0034], ["Si", 0.4769, 0.7672, 0.994], ["Si", 0.7416, 0.4839, 0.9942], ["O", 0.8717, 0.382, 0.4493], ["Mg", 0.6767, 0.3576, 0.5441], ["O", 0.4443, 0.2288, 0.8684], ["O", 0.6835, 0.8043, 0.8032], ["Mg", 0.4779, 0.58, 0.8251], ["Mg", 0.4595, 0.0968, 0.7519], ["Ga", 0.9542, 0.1773, 0.5863], ["O", 0.8041, 0.0144, 0.8516], ["O", 0.54, 0.0052, 0.5556], ["Mg", 0.0577, 0.6723, 0.8969], ["O", 0.2699, 0.2669, 0.4792], ["O", 0.3399, 0.4721, 0.7307], ["Mg", 0.7939, 0.7021, 0.8439], ["Mg", 0.6718, 0.9496, 0.5935], ["Mg", 0.7259, 0.9445, 0.9013], ["Mg", 0.2157, 0.1108, 0.6396], ["O", 0.1685, 0.264, 0.8755], ["O", 0.538, 0.7349, 0.5372], ["Mg", 0.0646, 0.1618, 0.9139], ["Mg", 0.6946, 0.677, 0.6538], ["O", 0.0236, 0.1007, 0.8231], ["Mg", 0.4129, 0.3135, 0.5879], ["Ga", 0.5695, 0.1178, 0.8522], ["Ga", 0.0874, 0.3669, 0.6692], ["Mg", 0.9849, 0.7546, 0.4814], ["Ga", 0.2428, 0.5235, 0.7756], ["Mg", 0.5732, 0.1392, 0.5106], ["Ga", 0.6962, 0.2299, 0.7314], ["O", 0.4409, 0.7607, 0.8361], ["O", 0.3848, 0.8587, 0.4423], ["O", 0.068, 0.1019, 0.9759], ["Mg", 0.5154, 0.8224, 0.8889], ["Mg", 0.3912, 0.3149, 0.8154], ["Mg", 0.4734, 0.7388, 0.7083], ["O", 0.2816, 0.7279, 0.6891], ["O", 0.5052, 0.5438, 0.8891], ["Mg", 0.517, 0.8591, 0.7907], ["Mg", 0.9316, 0.9269, 0.6295], ["O", 0.6909, 0.7646, 0.8927], ["O", 0.9923, 0.315, 0.624], ["Mg", 0.1623, 0.3979, 0.9198], ["O", 0.2781, 0.4071, 0.554], ["O", 0.2908, 0.0245, 0.9449], ["O", 0.7248, 0.5318, 0.5269], ["O", 0.7063, 0.2367, 0.4822], ["Mg", 0.6857, 0.9475, 0.7], ["O", 0.9728, 0.74, 0.8468], ["O", 0.9934, 0.5659, 0.4717], ["Mg", 0.2044, 0.1244, 0.8322], ["O", 0.9998, 0.9353, 0.4686], ["Mg", 0.5908, 0.6092, 0.496], ["O", 0.5308, 0.2716, 0.7308], ["Ga", 0.2192, 0.7919, 0.6341], ["O", 0.2223, 0.7084, 0.7831], ["Ga", 0.7004, 0.6892, 0.7609], ["O", 0.3024, 0.173, 0.5893], ["O", 0.6221, 0.6311, 0.4353], ["Mg", 0.9973, 0.6512, 0.7895], ["O", 0.8549, 0.3372, 0.5592], ["O", 0.5089, 0.2945, 0.5341], ["O", 0.2995, 0.9395, 0.6293], ["O", 0.5287, 0.0172, 0.4699], ["O", 0.8168, 0.5987, 0.7898], ["Mg", 0.7598, 0.4321, 0.8112], ["O", 0.1474, 0.5168, 0.6466], ["O", 0.0824, 0.481, 0.7866], ["Mg", 0.9053, 0.8376, 0.7236], ["O", 0.2334, 0.7322, 0.8888], ["O", 0.041, 0.3258, 0.9571], ["Mg", 0.7376, 0.2102, 0.935], ["Mg", 0.4679, 0.8914, 0.5112], ["O", 0.0017, 0.5481, 0.5661], ["Mg", 0.0724, 0.3898, 0.8409], ["Mg", 0.3013, 0.5386, 0.6756], ["O", 0.6688, 0.592, 0.9689], ["O", 0.0461, 0.8074, 0.5392], ["O", 0.8999, 0.2239, 0.9034], ["O", 0.8823, 0.8746, 0.9981], ["Mg", 0.2088, 0.9148, 0.9033], ["O", 0.0412, 0.4954, 0.8896], ["O", 0.5501, 0.0355, 0.8038], ["O", 0.0203, 0.1877, 0.7324], ["O", 0.0571, 0.1415, 0.5428], ["O", 0.0485, 0.7746, 0.636], ["Mg", 0.9753, 0.9276, 0.8432], ["O", 0.7926, 0.7992, 0.5976], ["Mg", 0.4443, 0.9632, 0.6694], ["Mg", 0.2078, 0.1389, 0.7298], ["O", 0.7789, 0.2444, 0.6773], ["Ga", 0.9071, 0.4461, 0.6004], ["O", 0.2508, 0.5205, 0.9526], ["O", 0.1981, 0.7276, 0.4713], ["O", 0.7726, 0.3682, 0.7507], ["O", 0.7821, 0.3803, 0.9599], ["O", 0.5035, 0.9065, 0.7293], ["O", 0.1249, 0.1165, 0.4417], ["O", 0.7424, 0.7583, 0.7098], ["Mg", 0.8959, 0.4753, 0.5142], ["Mg", 0.8937, 0.4091, 0.9113], ["O", 0.1511, 0.9595, 0.736], ["O", 0.3229, 0.482, 0.8233], ["O", 0.5673, 0.4212, 0.8101], ["O", 0.8644, 0.9622, 0.6835], ["O", 0.5504, 0.998, 0.8953], ["O", 0.8032, 0.091, 0.5972], ["Mg", 0.3831, 0.2883, 0.6931], ["Mg", 0.3834, 0.385, 0.5036], ["Mg", 0.9636, 0.7197, 0.5831], ["Mg", 0.5446, 0.455, 0.7454], ["Mg", 0.7467, 0.9722, 0.7946], ["O", 0.3875, 0.3603, 0.9848], ["O", 0.9815, 0.4439, 0.7049], ["Mg", 0.6983, 0.6738, 0.5638], ["O", 0.3761, 0.8762, 0.9994], ["O", 0.3644, 0.1046, 0.6965], ["Mg", 0.8047, 0.4335, 0.692], ["Mg", 0.0966, 0.9779, 0.5199], ["O", 0.7777, 0.0277, 0.953], ["O", 0.0297, 0.7091, 0.7275], ["Mg", 0.579, 0.3778, 0.8719], ["O", 0.6882, 0.2302, 0.8693], ["O", 0.4721, 0.7411, 0.9431], ["Mg", 0.0095, 0.0414, 0.7662], ["O", 0.6093, 0.0316, 0.6485], ["O", 0.9115, 0.9023, 0.7795], ["Mg", 0.4344, 0.1209, 0.9221], ["O", 0.2068, 0.2595, 0.6793], ["O", 0.5567, 0.2052, 0.9589], ["Ga", 0.8756, 0.1774, 0.8489], ["O", 0.6006, 0.5846, 0.6059], ["Mg", 0.2203, 0.7627, 0.5318], ["O", 0.0344, 0.078, 0.6309], ["O", 0.8001, 0.7554, 0.4699], ["O", 0.7536, 0.508, 0.8767], ["Mg", 0.3664, 0.0143, 0.5757], ["O", 0.4078, 0.4144, 0.645], ["Ga", 0.6921, 0.1744, 0.633], ["O", 0.0451, 0.9807, 0.8996], ["Mg", 0.4645, 0.7035, 0.5953], ["Ga", 0.5725, 0.4518, 0.6396], ["O", 0.289, 0.9265, 0.5299], ["O", 0.635, 0.5083, 0.6893], ["O", 0.2497, 0.9496, 0.8439], ["Ga", 0.6535, 0.6046, 0.9123], ["O", 0.8517, 0.5539, 0.6417], ["O", 0.908, 0.3262, 0.8207], ["Mg", 0.932, 0.1303, 0.6822], ["Mg", 0.2052, 0.241, 0.5407], ["Ga", 0.177, 0.7966, 0.7329], ["O", 0.7207, 0.0724, 0.7441], ["O", 0.2782, 0.6884, 0.5898], ["Mg", 0.9781, 0.9551, 0.953], ["Mg", 0.9652, 0.3474, 0.7589], ["O", 0.0247, 0.7573, 0.9519], ["O", 0.6151, 0.3102, 0.6096], ["O", 0.3045, 0.1851, 0.7825], ["Mg", 0.3575, 0.6195, 0.9169], ["O", 0.5235, 0.7798, 0.6501], ["Mg", 0.0101, 0.6129, 0.6747], ["Mg", 0.1813, 0.5236, 0.5852], ["O", 0.469, 0.4988, 0.4692], ["O", 0.5344, 0.6411, 0.7588], ["Ga", 0.2725, 0.786, 0.8339]]}, "structure_after_r2scan": {"lattice_angstrom": [[10.88, 0.0, 0.0], [0.0, 10.88, 0.0], [0.0, 0.0, 31.894]], "sites_fractional": [["Si", 0.0225, 0.0155, 0.4254], ["Si", 0.2236, 0.2276, 0.4318], ["Si", 0.9683, 0.4912, 0.4284], ["Si", 0.2647, 0.7724, 0.4284], ["Si", 0.4772, 0.9751, 0.4245], ["Si", 0.7619, 0.2792, 0.437], ["Si", 0.5133, 0.5297, 0.4211], ["Si", 0.7385, 0.7329, 0.4242], ["Si", 0.1201, 0.3771, 0.3897], ["Si", 0.3691, 0.1264, 0.3866], ["Si", 0.129, 0.8786, 0.3823], ["Si", 0.3658, 0.6314, 0.3827], ["Si", 0.6257, 0.3747, 0.3869], ["Si", 0.8686, 0.1312, 0.3909], ["Si", 0.6268, 0.877, 0.3837], ["Si", 0.8715, 0.6226, 0.3807], ["Si", 0.9971, 0.2506, 0.3442], ["Si", 0.2523, 0.0029, 0.3401], ["Si", 0.002, 0.7503, 0.341], ["Si", 0.2448, 0.4969, 0.3426], ["Si", 0.4995, 0.249, 0.3433], ["Si", 0.7523, 0.0055, 0.343], ["Si", 0.5002, 0.7515, 0.3407], ["Si", 0.7461, 0.4959, 0.3402], ["Si", 0.125, 0.125, 0.2985], ["Si", 0.375, 0.375, 0.2985], ["Si", 0.125, 0.625, 0.2985], ["Si", 0.375, 0.875, 0.2985], ["Si", 0.625, 0.125, 0.2985], ["Si", 0.875, 0.375, 0.2985], ["Si", 0.625, 0.625, 0.2985], ["Si", 0.875, 0.875, 0.2985], ["Si", 0.0, 0.0, 0.2558], ["Si", 0.25, 0.25, 0.2558], ["Si", 0.0, 0.5, 0.2558], ["Si", 0.25, 0.75, 0.2558], ["Si", 0.5, 0.0, 0.2558], ["Si", 0.75, 0.25, 0.2558], ["Si", 0.5, 0.5, 0.2558], ["Si", 0.75, 0.75, 0.2558], ["Si", 0.125, 0.375, 0.2132], ["Si", 0.375, 0.125, 0.2132], ["Si", 0.125, 0.875, 0.2132], ["Si", 0.375, 0.625, 0.2132], ["Si", 0.625, 0.375, 0.2132], ["Si", 0.875, 0.125, 0.2132], ["Si", 0.625, 0.875, 0.2132], ["Si", 0.875, 0.625, 0.2132], ["Si", 0.0, 0.25, 0.1706], ["Si", 0.25, 0.0, 0.1706], ["Si", 0.0, 0.75, 0.1706], ["Si", 0.25, 0.5, 0.1706], ["Si", 0.5, 0.25, 0.1706], ["Si", 0.75, 0.0, 0.1706], ["Si", 0.5, 0.75, 0.1706], ["Si", 0.75, 0.5, 0.1706], ["Si", 0.125, 0.125, 0.1279], ["Si", 0.375, 0.375, 0.1279], ["Si", 0.125, 0.625, 0.1279], ["Si", 0.375, 0.875, 0.1279], ["Si", 0.625, 0.125, 0.1279], ["Si", 0.875, 0.375, 0.1279], ["Si", 0.625, 0.625, 0.1279], ["Si", 0.875, 0.875, 0.1279], ["Si", 0.9995, 0.0041, 0.0839], ["Si", 0.2548, 0.2465, 0.0867], ["Si", 0.0043, 0.4944, 0.0834], ["Si", 0.2496, 0.7494, 0.0836], ["Si", 0.502, 0.996, 0.0839], ["Si", 0.7477, 0.2529, 0.0862], ["Si", 0.4988, 0.5031, 0.0857], ["Si", 0.7522, 0.7427, 0.0821], ["Si", 0.1353, 0.3654, 0.0425], ["Si", 0.376, 0.1248, 0.0425], ["Si", 0.1269, 0.879, 0.0403], ["Si", 0.3765, 0.6218, 0.0402], ["Si", 0.6235, 0.3782, 0.0446], ["Si", 0.8725, 0.1382, 0.0421], ["Si", 0.6201, 0.8662, 0.0385], ["Si", 0.8753, 0.6069, 0.0376], ["Si", 0.029, 0.2271, 0.9981], ["Si", 0.2709, 0.9896, 0.9966], ["Si", 0.9817, 0.7631, 0.0016], ["Si", 0.2821, 0.4675, 0.9997], ["Si", 0.4907, 0.2651, 0.0029], ["Si", 0.7683, 0.9849, 0.0041], ["Si", 0.4696, 0.7669, 0.9946], ["Si", 0.7357, 0.4868, 0.9944], ["O", 0.8683, 0.387, 0.4492], ["Mg", 0.6688, 0.3648, 0.5382], ["O", 0.4304, 0.2362, 0.8725], ["O", 0.6591, 0.8073, 0.8047], ["Mg", 0.4614, 0.5845, 0.8244], ["Mg", 0.4333, 0.112, 0.7544], ["Ga", 0.9396, 0.1852, 0.5851], ["O", 0.7836, 0.0162, 0.8524], ["O", 0.5297, 0.0146, 0.5555], ["Mg", 0.0409, 0.675, 0.8968], ["O", 0.2655, 0.2707, 0.4787], ["O", 0.3198, 0.4765, 0.7305], ["Mg", 0.7753, 0.7025, 0.8444], ["Mg", 0.6626, 0.9588, 0.5925], ["Mg", 0.7071, 0.9474, 0.902], ["Mg", 0.1993, 0.1186, 0.6382], ["O", 0.1593, 0.2711, 0.8695], ["O", 0.5284, 0.7437, 0.5378], ["Mg", 0.0516, 0.1669, 0.9135], ["Mg", 0.6725, 0.6787, 0.6563], ["O", 0.9916, 0.1023, 0.8198], ["Mg", 0.4029, 0.3204, 0.5871], ["Ga", 0.5504, 0.1239, 0.8527], ["Ga", 0.071, 0.3736, 0.6684], ["Mg", 0.9842, 0.759, 0.4798], ["Ga", 0.2252, 0.5261, 0.7756], ["Mg", 0.565, 0.1463, 0.5099], ["Ga", 0.6801, 0.234, 0.7315], ["O", 0.4213, 0.7643, 0.8361], ["O", 0.3841, 0.862, 0.4425], ["O", 0.0562, 0.0918, 0.9768], ["Mg", 0.4987, 0.8254, 0.8886], ["Mg", 0.3136, 0.3064, 0.832], ["Mg", 0.4533, 0.7485, 0.7086], ["O", 0.2637, 0.7356, 0.6893], ["O", 0.4888, 0.547, 0.8888], ["Mg", 0.495, 0.8668, 0.7908], ["Mg", 0.9185, 0.9306, 0.6299], ["O", 0.6741, 0.7693, 0.8934], ["O", 0.9725, 0.321, 0.6241], ["Mg", 0.1478, 0.404, 0.9189], ["O", 0.2674, 0.4148, 0.5532], ["O", 0.2787, 0.0256, 0.9451], ["O", 0.7173, 0.5419, 0.5267], ["O", 0.6995, 0.247, 0.4819], ["Mg", 0.6713, 0.9562, 0.7009], ["O", 0.9552, 0.7428, 0.8474], ["O", 0.9938, 0.5685, 0.4714], ["Mg", 0.1677, 0.1083, 0.8275], ["O", 0.9962, 0.9394, 0.4677], ["Mg", 0.5854, 0.6222, 0.4954], ["O", 0.5145, 0.2751, 0.7306], ["Ga", 0.206, 0.7994, 0.6339], ["O", 0.2018, 0.7105, 0.7828], ["Ga", 0.6777, 0.6947, 0.7615], ["O", 0.2908, 0.1807, 0.5889], ["O", 0.6204, 0.6359, 0.4347], ["Mg", 0.9784, 0.6599, 0.7885], ["O", 0.8426, 0.3444, 0.5576], ["O", 0.4997, 0.3017, 0.5331], ["O", 0.2855, 0.9475, 0.6293], ["O", 0.527, 0.0219, 0.4694], ["O", 0.7999, 0.6071, 0.7887], ["Mg", 0.7451, 0.4412, 0.8084], ["O", 0.1329, 0.5226, 0.6459], ["O", 0.0638, 0.4858, 0.7864], ["Mg", 0.8852, 0.8365, 0.7228], ["O", 0.2174, 0.7316, 0.8891], ["O", 0.0498, 0.3106, 0.9561], ["Mg", 0.7299, 0.2144, 0.9367], ["Mg", 0.459, 0.9002, 0.5108], ["O", 0.9884, 0.5554, 0.5664], ["Mg", 0.0467, 0.3968, 0.84], ["Mg", 0.2855, 0.5456, 0.6754], ["O", 0.6577, 0.5918, 0.9693], ["O", 0.0408, 0.8135, 0.5382], ["O", 0.8875, 0.2305, 0.9024], ["O", 0.8739, 0.8748, 0.998], ["Mg", 0.192, 0.9161, 0.9033], ["O", 0.0233, 0.4975, 0.8902], ["O", 0.5295, 0.0435, 0.804], ["O", 0.9999, 0.1936, 0.7305], ["O", 0.0462, 0.1495, 0.5426], ["O", 0.0355, 0.7807, 0.6351], ["Mg", 0.9536, 0.9293, 0.8418], ["O", 0.7835, 0.8095, 0.5963], ["Mg", 0.4286, 0.9729, 0.6705], ["Mg", 0.1837, 0.1431, 0.7295], ["O", 0.7599, 0.2493, 0.677], ["Ga", 0.8902, 0.4531, 0.5996], ["O", 0.2416, 0.5182, 0.9529], ["O", 0.1976, 0.7312, 0.4712], ["O", 0.7601, 0.3713, 0.7499], ["O", 0.7798, 0.3844, 0.9599], ["O", 0.4866, 0.9152, 0.7298], ["O", 0.1225, 0.1196, 0.4418], ["O", 0.721, 0.7648, 0.7104], ["Mg", 0.889, 0.4846, 0.5135], ["Mg", 0.8683, 0.4168, 0.9064], ["O", 0.1271, 0.964, 0.7375], ["O", 0.3044, 0.4868, 0.8242], ["O", 0.5638, 0.4417, 0.8091], ["O", 0.8515, 0.9678, 0.684], ["O", 0.5327, 0.0018, 0.8953], ["O", 0.7873, 0.1017, 0.5969], ["Mg", 0.3647, 0.2945, 0.6927], ["Mg", 0.3744, 0.3938, 0.5027], ["Mg", 0.9539, 0.7291, 0.5812], ["Mg", 0.521, 0.4583, 0.7467], ["Mg", 0.7262, 0.9726, 0.7958], ["O", 0.3838, 0.3615, 0.9856], ["O", 0.9654, 0.4504, 0.7042], ["Mg", 0.6873, 0.6785, 0.5656], ["O", 0.3715, 0.8786, 0.9979], ["O", 0.3444, 0.1112, 0.6981], ["Mg", 0.7881, 0.4376, 0.6917], ["Mg", 0.0887, 0.9858, 0.5191], ["O", 0.7683, 0.0284, 0.9533], ["O", 0.0122, 0.7119, 0.726], ["Mg", 0.5606, 0.3832, 0.8682], ["O", 0.6733, 0.2347, 0.8679], ["O", 0.4634, 0.7393, 0.9435], ["Mg", 0.9707, 0.0455, 0.7623], ["O", 0.5948, 0.0369, 0.6488], ["O", 0.8898, 0.8965, 0.7795], ["Mg", 0.4248, 0.1239, 0.9249], ["O", 0.1888, 0.2648, 0.6784], ["O", 0.5523, 0.2052, 0.9605], ["Ga", 0.8514, 0.1815, 0.8486], ["O", 0.5853, 0.5904, 0.6064], ["Mg", 0.2144, 0.7709, 0.5314], ["O", 0.019, 0.083, 0.6295], ["O", 0.7995, 0.7588, 0.469], ["O", 0.7395, 0.5206, 0.8765], ["Mg", 0.3567, 0.0224, 0.5759], ["O", 0.3911, 0.4222, 0.6453], ["Ga", 0.6735, 0.1814, 0.6326], ["O", 0.0309, 0.9883, 0.8975], ["Mg", 0.4518, 0.711, 0.5957], ["Ga", 0.5565, 0.457, 0.6402], ["O", 0.2808, 0.9355, 0.5296], ["O", 0.6183, 0.5124, 0.6901], ["O", 0.2257, 0.9456, 0.8428], ["Ga", 0.6348, 0.6098, 0.913], ["O", 0.8334, 0.559, 0.6413], ["O", 0.8873, 0.3326, 0.8213], ["Mg", 0.9141, 0.1391, 0.6794], ["Mg", 0.1955, 0.2481, 0.5396], ["Ga", 0.1567, 0.8019, 0.7326], ["O", 0.7174, 0.079, 0.7463], ["O", 0.2663, 0.6956, 0.59], ["Mg", 0.9623, 0.9557, 0.9507], ["Mg", 0.9472, 0.3522, 0.7576], ["O", 0.0173, 0.7636, 0.9515], ["O", 0.5946, 0.3154, 0.6103], ["O", 0.2744, 0.1872, 0.7849], ["Mg", 0.3439, 0.6219, 0.9177], ["O", 0.5056, 0.7836, 0.6509], ["Mg", 0.9938, 0.6172, 0.6731], ["Mg", 0.1694, 0.5303, 0.5846], ["O", 0.4661, 0.5066, 0.4694], ["O", 0.5117, 0.6483, 0.7579], ["Ga", 0.2524, 0.7829, 0.8339]]}, "definitions": "The barrier for holes is the channel's valence edge less the insulator's, and that for electrons is the insulator's conduction edge less the channel's. By our own rule, the glass's valence edge passes over one filled level for every 20 anions, which in oxides usually puts it 0.2 to 0.7 eV under the highest, and with nitrogen can put it further. Its conduction edge passes over up to as many empty levels that are spread over fewer than ten atoms.", "run_times": ["r²SCAN and HSE06 on the channel's crystal in our DFT code (8 atoms): 26 s on 16 vCPUs (Intel Xeon).", "melt, quench and vibrations of the glass with PET-MAD, 6 runs (126 atoms): 2,726 to 3,379 s each on 4 vCPUs (AMD EPYC).", "r²SCAN relaxation of the glass in our DFT code, 6 runs (126 atoms): 96 to 227 s each on 16 vCPUs (AMD EPYC).", "levels of the glass in our DFT code, once with HSE06 and twice with dielectric-dependent PBE0, 6 runs (126 atoms): 321 to 551 s each on 16 vCPUs (AMD EPYC).", "melt and quench of the insulator on the channel with PET-MAD, 10 runs (251 atoms): 647 to 2,565 s each on 16 vCPUs (AMD EPYC, Intel Xeon).", "r²SCAN relaxation of the stack in our DFT code, 10 runs (251 atoms): 92 to 632 s each on 16 vCPUs (AMD EPYC, Intel Xeon)."]}